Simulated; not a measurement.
{"formula": "C19H13Cl2NO2S", "space_group": "P-1", "property": "band gap", "method": {"name": "HSE06, without phonons or spin–orbit coupling, but for the values that name the coupling", "program": "dft", "known_error": ""}, "notes": ["HSE06's band edges were sought on its k-mesh, at points where the ground state's bands lie at or near their edges, and where its own levels pointed to a narrower gap. So a place that symmetry doesn't fix is usually taken from those bands, and is only rough.", "Coordinates of k are in the reciprocal axes of the conventional cell."], "structure": {"cell": {"a": 8.071, "b": 8.416, "c": 13.194, "alpha": 71.59, "beta": 77.32, "gamma": 85.24}, "sites": [["C", "2i", 0.0022, 0.3948, 0.3332], ["C", "2i", 0.0598, 0.4108, 0.8673], ["C", "2i", 0.0813, 0.4824, 0.1375], ["C", "2i", 0.1397, 0.4993, 0.6706], ["C", "2i", 0.1141, 0.3844, 0.2381], ["C", "2i", 0.1696, 0.4019, 0.7718], ["C", "2i", 0.189, 0.8457, 0.2101], ["C", "2i", 0.2009, 0.9618, 0.2633], ["C", "2i", 0.2159, 0.9677, 0.6765], ["C", "2i", 0.2321, 0.8899, 0.097], ["C", "2i", 0.2541, 0.1239, 0.2032], ["C", "2i", 0.2538, 0.2053, 0.382], ["C", "2i", 0.2579, 0.2569, 0.2567], ["C", "2i", 0.2905, 0.0499, 0.0369], ["C", "2i", 0.3011, 0.1661, 0.0897], ["C", "2i", 0.4102, 0.776, 0.7843], ["C", "2i", 0.4123, 0.3187, 0.3594], ["C", "2i", 0.4405, 0.7902, 0.6019], ["C", "2i", 0.4366, 0.3382, 0.2363], ["H", "2i", 0.0819, 0.3319, 0.9459], ["H", "2i", 0.1418, 0.9562, 0.7579], ["H", "2i", 0.1465, 0.7201, 0.2574], ["H", "2i", 0.1664, 0.4789, 0.0624], ["H", "2i", 0.1671, 0.9255, 0.3517], ["H", "2i", 0.2241, 0.4918, 0.5962], ["H", "2i", 0.138, 0.9391, 0.6269], ["H", "2i", 0.2238, 0.8001, 0.0552], ["H", "2i", 0.2644, 0.0948, 0.6382], ["H", "2i", 0.2792, 0.3183, 0.7756], ["H", "2i", 0.2842, 0.0742, 0.4203], ["H", "2i", 0.3297, 0.0823, 0.9489], ["H", "2i", 0.3496, 0.2897, 0.0431], ["O", "2i", 0.344, 0.8001, 0.8693], ["O", "2i", 0.4075, 0.8288, 0.512], ["N", "2i", 0.3563, 0.8483, 0.6864], ["S", "2i", 0.0538, 0.2601, 0.4545], ["Cl", "2i", 0.3843, 0.4994, 0.3995], ["Cl", "2i", 0.4724, 0.5367, 0.1396]], "relaxed_in": "r²SCAN+rVV10", "starting_structure": "a measured one from the Crystallography Open Database"}, "values": {"band_gap_eV": 3.9, "gap_type": "indirect", "valence_top_at": "zone-boundary point k = (0, 0.5, 0.5)", "conduction_bottom_at": "zone-boundary point k = (0.5, 0, 0.5)", "least_direct_gap_eV": 3.94, "least_direct_gap_at": "near k = (0.44, −0.1, 0.07)", "band_gap_with_spin_orbit_eV": 3.9}, "ground_state": {"method": "r²SCAN+rVV10", "program": "dft", "energy_above_hull_meV_per_atom": 267, "band_gap_eV": 3.01, "magnetic_order": "none"}, "notes_on_the_results": {"notes": ["Spin–orbit coupling doesn't change the gap in r²SCAN on this structure, and so is taken not to change HSE06's.", "The remaining notes are on the crystal's structure and ground state.", "Its volume ends 6% smaller than in the measured structure from which it began. The calculation leaves out thermal and zero-point expansion."]}, "run_times": {"this_property": ["HSE06 single point with band energies (76 atoms, 12 k-points, bands at 7 k-points): 67 s on 32 vCPUs (Intel Xeon).", "r²SCAN single point, 2 runs (76 atoms): 14 s (12 k-points) and 47 s (72 k-points) on 16 vCPUs (Intel Xeon).", "r²SCAN single point with band energies, 2 runs (76 atoms, 12 k-points): 36 s (bands at 61 k-points) and 50 s (bands at 96 k-points) on 16 vCPUs (Intel Xeon).", "r²SCAN+SOC single point with band energies (76 atoms, 12 k-points, with a search for the band edges over many further k-points): 50 s on 16 vCPUs (Intel Xeon).", "Together these used 88 vCPU-minutes.", "Of these, the runs added for a study of the band edges with spin–orbit coupling (methods run: r²SCAN, r²SCAN+SOC) used 53 vCPU-minutes.", "A calculation may also rest on runs that weren't added for it."]}}